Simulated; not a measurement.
{"formula": "Cu0.125Ag0.875AlTe2", "space_group": "I-42d", "property": "random alloy", "of": {"alloy": "Cu1-xAgxAlTe2", "x": 0.875}, "method": {"name": "r²SCAN+rVV10 on a special quasirandom cell of 96 atoms, at 0 K and without the entropy of mixing; the gap is HSE06's without spin–orbit coupling, self-consistent on one k-point, plus what a dense mesh adds in the end members, and with degenerate band edges averaged", "program": "The DFT code, and icet 4.0 for the arrangement", "known_error": "In our tests on 14 alloys of tetrahedral semiconductors, the gap (with spin–orbit coupling, where that was calculated) was on average 0.2 eV narrower than the measured one (mostly at low temperature); and six alloys' interaction parameters lay on average 0.03 eV from those fitted to phase diagrams, usually above."}, "notes": ["The gap with spin–orbit coupling is HSE06's, less the 0.16 eV that the coupling takes from the end members' gaps in r²SCAN+rVV10, in proportion.", "In our tests two codes' mixing energies differed by up to 1.3 meV per atom, which here would be 0.05 eV in the interaction parameter.", "The cell holds only 3 Cu atoms, so it is a rough stand-in for a random alloy, above all for the bowing.", "The distances are means over each shared site's 4 nearest atoms.", "The formation energy is relative to fcc Ag, fcc Cu, fcc Al and trigonal Te."], "structure": {"cell": {"a": 6.291, "c": 12.055}, "sites": [[{"Cu": 0.125, "Ag": 0.875}, "4a", 0, 0, 0], ["Al", "4b", 0, 0, 0.5], ["Te", "8d", 0.2669, 0.25, 0.125]], "relaxed_in": "r²SCAN+rVV10", "starting_structure": "one between the relaxed CuAlTe2 and AgAlTe2, both begun in the structure of CuAlTe2, which is a calculated one from the Materials Project"}, "values": {"band_gap_eV": 2.11, "band_gap_with_spin_orbit_eV": 1.95, "gap_type": "direct", "valence_top_at": "Γ", "conduction_bottom_at": "Γ", "bowing_at_this_x_eV": 0.25, "end_members_gaps_in_this_structure_eV": {"CuAlTe2": 2.27, "AgAlTe2": 2.12}, "mixing_energy_meV_per_atom": 3.0, "interaction_parameter_eV_per_shared_site": 0.108, "formation_energy_eV_per_atom": -0.395, "density_g_per_cm3": 5.35, "volume_Å3_per_atom": 29.81, "volume_above_vegards_law_percent": 0.0, "mean_nearest_neighbour_distances_Å": {"Cu–Te": 2.6, "Ag–Te": 2.77}}, "ground_state": {"method": "r²SCAN+rVV10", "program": "dft", "energy_above_hull_meV_per_atom": 3}, "notes_on_the_results": {"notes": ["The structure is the supercell's average, in CuAlTe2's symmetry, and the atoms lie up to 0.21 Å from its sites. A learned potential took the relaxation's first steps, and DFT finished it."]}, "run_times": {"this_property": ["r²SCAN+rVV10 single point, 4 runs (8 atoms): from 4 s (32 k-points) to 13 s (96 k-points) on 4 vCPUs (AMD EPYC), summing to 31 s.", "r²SCAN+rVV10 relaxation (8 atoms, 75 k-points, 5 steps): 21 s on 4 vCPUs (AMD EPYC).", "r²SCAN+rVV10 single point with band energies, 2 runs (8 atoms, 75 k-points): 8 s (bands at 30 k-points) and 10 s (bands at 49 k-points) on 4 vCPUs (AMD EPYC).", "r²SCAN+rVV10+SOC single point with band energies (8 atoms, 32 k-points, bands at 9 k-points): 31 s on 4 vCPUs (AMD EPYC).", "r²SCAN+rVV10+SOC single point with band energies (8 atoms, 32 k-points, with a search for the band edges over many further k-points): 13 s on 16 vCPUs (AMD EPYC).", "The learned potential PET-MAD, first guess at the structure, which DFT may not use (8 atoms): 13 s on 4 vCPUs (AMD EPYC).", "r²SCAN+rVV10 single point, 4 runs (8 atoms): from 9 s (36 k-points, spin-polarised) to 30 s (96 k-points) on 4 vCPUs (Intel Xeon), summing to 72 s.", "r²SCAN+rVV10 relaxation, 2 runs (8 atoms): 11 s (32 k-points, 4 steps) and 27 s (36 k-points, 5 steps) on 4 vCPUs (Intel Xeon).", "r²SCAN+rVV10 relaxation (96 atoms, 2×2×2 k-mesh, 4 steps): 4.4 min on 16 vCPUs (Intel Xeon).", "r²SCAN+rVV10 single point with band energies, 4 runs (8 atoms): from 5 s (36 k-points, bands at 3 k-points) to 18 s (12 k-points, bands at 4 k-points) on 4 vCPUs (Intel Xeon), summing to 54 s.", "r²SCAN+rVV10 single point with band energies (96 atoms, 1 k-point, bands at 1 k-point): 29 s on 16 vCPUs (Intel Xeon).", "The learned potential PET-MAD, relaxations of the shaken end members, with the choice of their supercell (96 atoms): 33 s on 4 vCPUs (Intel Xeon).", "HSE06 single point with band energies, 4 runs (8 atoms, bands at 4 k-points): from 24 s (12 k-points) to 61 s (75 k-points) on 16 vCPUs (Intel Xeon), summing to 2.9 min.", "icet and the learned potential PET-MAD, search for a special quasirandom structure, and its relaxation to start DFT from (96 atoms): 1.9 min on 4 vCPUs (AMD EPYC).", "r²SCAN+rVV10+SOC single point with band energies, 2 runs (8 atoms, 12 k-points, bands at 4 k-points): 50 to 53 s each on 4 vCPUs (Intel Xeon).", "HSE06 single point with unfolded bands (96 atoms, 1 k-point, bands at 1 k-point): 37 min on 32 vCPUs (Intel Xeon).", "Together these used 22 vCPU-hours.", "Of these, the runs added for a random alloy's supercell (methods run: r²SCAN+rVV10, a learned potential, HSE06, r²SCAN+rVV10+SOC) used 22 vCPU-hours.", "A calculation may also rest on runs that weren't added for it.", "Its runs, timed or not, include those on its pure end members."]}}